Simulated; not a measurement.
{"formula": "BaGd2Si3O10", "space_group": "P2_1/m", "property": "Bader charges", "method": {"name": "r²SCAN, with Bader's analysis of the density", "program": "our DFT code", "known_error": "In our tests on over 100 crystals, our DFT code's and VASP's mean charges of an element differed by 0.01 e in the median, and by about 0.3 e at most, in perchlorates, where our DFT code's match a calculation with all the electrons."}, "notes": ["Sites are numbered by element in the order of the structure's list, and are given only where an element's atoms differ by 0.05 e or more.", "A Bader charge is not an oxidation state: in a salt it's usually smaller, and in an alloy it also counts how the atoms share the space.", "Our own script averages the atoms' charges, and gives any maximum of the density on a bond between two like atoms of a non-metal or metalloid to those atoms.", "The remaining notes are on the crystal's structure and ground state.", "The gap in r²SCAN is typically 20 to 30% too narrow, by our tests.", "r²SCAN can choose the wrong magnetic order, or give one to a crystal that really has none."], "values": {"mean_charges_e": {"Ba": 1.67, "Gd": 2.23, "Si": 3.32, "O": -1.61}, "charges_of_unlike_sites_e": {"O1": -1.59, "O2": -1.58, "O3": -1.58, "O4": -1.59, "O5": -1.59, "O6": -1.71}, "mean_basin_volumes_Å3": {"Ba": 25.3, "Gd": 14.8, "Si": 2.8, "O": 15.9}}, "structure": {"cell": {"a": 5.451, "b": 12.248, "c": 6.94, "beta": 106.4}, "sites": [["Ba", "2e", 0.2361, 0.25, 0.4841], ["Gd", "4f", 0.1612, 0.5976, 0.1872], ["Si", "2e", 0.4148, 0.25, 0.0113], ["Si", "4f", 0.3047, 0.5638, 0.7146], ["O", "2e", 0.1243, 0.25, 0.8662], ["O", "2e", 0.6207, 0.25, 0.8839], ["O", "4f", 0.1027, 0.5538, 0.8492], ["O", "4f", 0.1684, 0.626, 0.5073], ["O", "4f", 0.4253, 0.0531, 0.6878], ["O", "4f", 0.4505, 0.1428, 0.1593]], "relaxed_in": "r²SCAN", "starting_structure": "a measured one from the Crystallography Open Database"}, "ground_state": {"method": "r²SCAN", "program": "our DFT code", "energy_above_hull_meV_per_atom": 4, "magnetic_order": "antiferromagnetic"}, "run_times": {"this_property": ["Our DFT code, r²SCAN single point with Bader charges (32 atoms, 80 k-points, spin-polarised): 1.7 min on 16 vCPUs (AMD EPYC)."]}}